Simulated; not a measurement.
{"fragment": "C2H5", "formula": "C2H5", "face": "Mo(110)", "about": "Part of a network of reactions for the thermal atomic layer deposition of Mo on itself. The slab was cut from the crystal at rev-vdW-DF2's lattice (a = 3.149 Å), and is 6.7 Å thick, with its lowest 50% of atoms held. In rev-vdW-DF2's tests of this slab with Cl, CO and an adatom, a finer k-mesh than the energies' moved an energy of adsorption by up to 0.03 eV (1.5%), a wider cell (where the site was the same) by 0.02 eV (0.8%), and more held layers by 0.02 eV (0.9%), where the percentages are of those energies' mean size. ", "method": "Plane-wave PAW DFT. rev-vdW-DF2 made the structures and vibrations, from starts that learned potentials proposed, and r²SCAN+rVV10, optB88-vdW and RPBE are single points on those structures. optB88-vdW is close kin to rev-vdW-DF2, so their agreement shows little, and RPBE has no dispersion, so it binds large fragments too weakly. A star marks what is adsorbed. Each fragment is alone in its cell on a clean face, where a film that grows is crowded and rough. Energies are electronic, with no zero-point energy unless they say so. The slab is Mo64, with its lowest 32 atoms held, in a cell of 1.12 nm² by 22.5 Å, with a dipole correction. Its k-mesh is 2×2 shifted for structures and 3×3 for energies, which are extrapolated from a Gaussian smearing of 0.2 eV. Each energy had a search for lower electronic states. rev-vdW-DF2's also tested for a magnet, and the other methods have spin only where it found one. Free molecules and solids were relaxed in rev-vdW-DF2 too, in cells and meshes of their own, and each method has one cutoff for them and the slab. Atoms count as bonded within 1.22 times the sum of their covalent radii plus 0.1 Å, and hollows of different stacking aren't told apart. Wavenumbers are with the slab held still, so by the reduced mass the stretch of a bond to one of its atoms is too low, by up to about half where that atom is much the lighter.", "search": "The learned potential PET-MAD relaxed 40 starts, which were made by docking it at random sites. It then tried 16 changes to the lowest. Another learned potential relaxed 96 more starts. DFT relaxed 3 of the proposed structures.", "known_errors": ["Against 9 binding energies of H, O and small molecules on Ru, Rh and Ir, derived from measurements, the mean absolute error was 0.33 eV (29% of the mean size) in rev-vdW-DF2, 0.49 (43%) in r²SCAN+rVV10, 0.33 (29%) in optB88-vdW and 0.29 (25%) in RPBE. In rev-vdW-DF2, all of them were too strong. RPBE's error is mostly that of NH₃ and two alkanes, which it binds too weakly or not at all. In rev-vdW-DF2, 7 differences between them of over 0.2 eV (0.61 on average) were 25% off, and 100% had the right sign. So rev-vdW-DF2 missed our pass mark (0.2 eV and 25%, with differences under 50% off and 85% right in sign). Trends between faces are barely tested. No measured case had a halogen, a precursor or a large ligand, or was on Mo or a compound.", "A random 75 early fragments were searched again, about three times as hard and from another seed. In rev-vdW-DF2 that found a state over 0.1 eV lower (3% of a mean formation energy) in 6 of them, by at most 0.8 eV. The larger ones among them had had about 50 to 65 starts on PET-MAD, where later ones have 112."], "first_starts_that_became_something_else_on_PET-MAD": {"C2H2* + 3 H*": 1}, "formation_energy_eV": {"reaction": "2 CH4(g) → C2H5* + 1.5 H2(g)", "rev-vdW-DF2": 0.4, "r²SCAN+rVV10": 0.38, "optB88-vdW": 0.49, "RPBE": 1.32, "range": "0.94 eV, 145% of their mean size (0.11 eV without RPBE)", "signs": "agree"}, "in_rev-vdW-DF2": {"bonded": "C to 3 Mo; H to 1 Mo (×3); C to 1 Mo", "bonds_to_the_slab_Å": {"C1–Mo(s)": [2.26, 2.47, 2.47], "H2–Mo(s)": [2.16], "H3–Mo(s)": [2.16], "C4–Mo(s)": [2.52], "H7–Mo(s)": [2.05]}, "own_bonds_Å": {"C1–H2": 1.14, "C1–H3": 1.13, "C1–C4": 1.52, "C4–H5": 1.1, "C4–H6": 1.1, "C4–H7": 1.16}, "bader_charge_e": -0.49, "bader_charges_e": {"C1": -0.44, "H2": -0.02, "H3": -0.02, "C4": -0.03, "H5": 0.04, "H6": 0.04, "H7": -0.06}, "work_function_eV": {"clean": 4.84, "with_it": 4.29}, "d_band_centre_of_the_bonded_atoms_when_clean_eV": -0.21, "largest_move_of_a_slab_atom_Å": 0.1, "wavenumbers_cm-1": "125 156 251 264 277 415 628 926 950 1018 1131 1163 1278 1306 1385 1522 2274 2569 2583 2963 3032", "poses_and_their_eV_above_it_on_the_structures_mesh": [["C to 3 Mo; H to 1 Mo (×3); C to 1 Mo", 0.0], ["C to 3 Mo; H to 1 Mo (×3); C to 1 Mo", 0.06], ["C to 3 Mo; H to 1 Mo (×2)", 0.1]], "structure_Å": "C1 0.00 0.00 1.79; H2 0.01 -1.10 2.08; H3 1.04 0.36 2.08; C4 -1.05 0.74 2.61; H5 -0.61 1.54 3.23; H6 -1.66 0.06 3.22; H7 -1.85 1.31 1.99; Mo(s) 1.51 0.84 0.03; Mo(s) -0.28 -1.71 0.03; Mo(s) -1.22 0.86 0.10"}, "run_times": ["a search for a fragment's poses with the learned potential PET-MAD (71 atoms): 98 s on 16 vCPUs (AMD EPYC).", "relaxations with a learned potential, and not DFT (71 atoms): 14 s on one shared H100.", "rev-vdW-DF2 relaxation of a slab, 4 runs (64 to 71 atoms): 29 to 95 s each on 16 vCPUs (AMD EPYC).", "rev-vdW-DF2 single point on a slab, with a search for lower electronic states, 3 runs (64 to 71 atoms): 19 to 242 s each on 16 vCPUs (AMD EPYC).", "r²SCAN+rVV10 single point on a slab, with a search for lower electronic states, 2 runs (64 to 71 atoms): 123 to 131 s each on 16 vCPUs (AMD EPYC).", "optB88-vdW single point on a slab, with a search for lower electronic states, 2 runs (64 to 71 atoms): 37 to 44 s each on 16 vCPUs (AMD EPYC).", "RPBE single point on a slab, with a search for lower electronic states, 2 runs (64 to 71 atoms): 32 s each on 16 vCPUs (AMD EPYC).", "rev-vdW-DF2 force constants of an adsorbate by finite differences in the DFT code, 2 runs (71 atoms): 217 to 304 s each on 16 vCPUs (AMD EPYC)."]}